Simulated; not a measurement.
{"formula": "Ba2ZnMoO6", "space_group": "Fm-3m", "property": "point defect", "of": {"defect": "Al on Zn's site"}, "method": {"name": "HSE06 supercell at one k-point, with the atoms held where r²SCAN left them after a search in PBEsol, and corrected for its size", "program": "VASP 6.6.1, with our DFT code for the band gap and the permittivities, and pydefect 0.10.1 for the correction", "known_error": "Twenty donors' levels were 0.13 eV from measured ones on average, but the eight deeper than 0.1 eV were 0.3 off and the worst 1.2."}, "notes": ["Charges from +1 to −1 were calculated, in a supercell of 60 atoms whose images lie 9.9 Å apart. There, at one mean-value k-point, away from Γ, VASP relaxed nine defect structures with PBEsol, and then, with r²SCAN, the best at each charge that the defect held. A relaxation stops, often at its first step in the second functional, once it is predicted to gain under 4 meV more in the first or 8 meV in the second, and that gain is counted. One that runs out of steps may have up to 50 meV left. The size correction (after Kumagai and Oba) uses a static permittivity of 39.", "Only the nearest neighbours are listed, so longer bonds may be left out.", "In such a compound of Mo, HSE06's gap may be too wide as well as too narrow, and the levels' depths err with it.", "The remaining notes are on the crystal's structure and ground state.", "The gap in r²SCAN is typically 20 to 30% too narrow, by our tests."], "caution": "Some of these results are doubtful; see the notes after them.", "values": {"host_band_gap_eV": 3.62, "stable_charges": null, "transition_levels": [{"charges": "+1/0", "above_valence_band_eV": null, "below_conduction_band_eV": null}]}, "structure": {"cell": {"a": 8.111}, "sites": [["Ba", "8c", 0.25, 0.25, 0.25], ["Zn", "4a", 0, 0, 0], ["Mo", "4b", 0.5, 0.5, 0.5], ["O", "24e", 0.2626, 0, 0]], "relaxed_in": "r²SCAN", "starting_structure": "a calculated one from the Materials Cloud three-dimensional crystals database, as copied in the data set Massive Atomic Diversity"}, "ground_state": {"method": "r²SCAN", "program": "our DFT code", "energy_above_hull_meV_per_atom": 0, "magnetic_order": "none"}, "notes_on_the_results": {"notes": ["VASP then ran HSE06 on two of the defect's structures and on the perfect cell, with the atoms held. Those are the states that were stable in r²SCAN or might become so, and the hybrid hasn't tested any other charge. The valence-band top is the perfect cell's highest level, moved by r²SCAN's step from its k-point to the true top, and the gap of 3.6 eV is HSE06's by our DFT code.", "The study in r²SCAN has these doubts. An electron traps itself beside it by 0.44 eV, and in the perfect crystal by 0.36 eV, so the defect hardly binds it, and the energy and levels at a charge of 0 aren't counted. The hybrid ran only on its structures, so a level beside a charge of 0 isn't settled here either.", "As the Fermi level rises through the gap, the defect's charge seems to go from +1 to 0. (+1/0) isn't settled: at a charge of 0, the study in r²SCAN, with self-interaction taken out, traps its electron, and the hybrid binds it less than that study does, and by under 0.6 eV if at all, on a structure from that study. It isn't known whether the defect can turn negative.", "Counting from the valence-band top, the study from r²SCAN's energies, in the same gap, has (+1/0) at 3.18 eV. That study's energy at a charge of 0 isn't plain r²SCAN's, whose self-interaction tends to spread a carrier. The trapped electron's energy is taken from its orbital, as calculated in the same structure without that carrier. Not all of that study's levels are settled.", "At a charge of +1, it has 6 O at 1.99 to 2.02 Å, where Zn had 6 O at 2.13 Å.", "With self-interaction taken out, the study in r²SCAN traps an electron 0.44 eV from the conduction-band bottom, at a charge of 0. Methods can differ by half an eV or more on such a carrier, even on one structure.", "At a charge of −1 the extra electrons spread widely from each of the search's usual starting structures that settled in PBEsol, whose conduction band lies too low. A DX centre isn't ruled out.", "These further numbers aren't settled. A state at a charge of 0 isn't counted, since a carrier is bound less than in r²SCAN with its self-interaction taken out. If it is counted, then by HSE06's own states, at +1 and 0, (+1/0) lies 0.26 eV below the conduction-band bottom.", "No starting structure put a second electron into the first one's distortion, so a state with two may lie lower than any here, which would deepen its level or add one."]}, "run_times": {"this_property": ["Our DFT code, r²SCAN single point (10 atoms, 4×4×4 k-mesh): 4 s on 4 vCPUs (Intel Xeon 6975P-C).", "Our DFT code, HSE06 single point with band energies (10 atoms, 4×4×4 k-mesh, bands at 2 k-points): 24 s on 16 vCPUs (AMD EPYC).", "Our DFT code, r²SCAN single point with band energies (10 atoms, 5×5×5 k-mesh, bands at 4 k-points): 4 s on 4 vCPUs (AMD EPYC).", "Our DFT code, r²SCAN DFPT Γ-point phonons, permittivity and Born charges with their ground state (10 atoms, 5×5×5 k-mesh, further k-points of its own for the field's response): 19 s on 16 vCPUs (AMD EPYC).", "pydefect, finite-size charge corrections, 15 runs: 2 s each on 4 vCPUs, summing to 30 s.", "Its runs, timed or not, include those on the perfect crystal, and the semilocal search for the defect's structures."]}}